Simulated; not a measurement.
{"title": "Co dissolved in CsCl-type RuSi", "series": ["Co in silicides, between the sites", "Co in silicides, on a metal's site", "Co in silicides, on a non-metal's site", "Guests in CsCl-type RuSi, between the sites", "Guests in CsCl-type RuSi, on the Ru site", "Guests in CsCl-type RuSi, on the Si site"], "method": "Plane-wave PAW DFT in our DFT code, in a neutral periodic cell of the ideal crystal, of fixed size, at 0 K, with no zero-point energy or spin–orbit coupling. The learned potential PET-OMat-S 1.0 proposed starting structures, and gives none of the values. r²SCAN relaxed them with quicker settings: a 2×2×2 k-mesh, a smearing of 0.2 eV, coarser grids, larger cores for a host's late metals, and plane waves that fade out around 390 eV. r²SCAN's energies are single points at those structures, on a 6×6×6 mesh (interpolated from a coarser one) with that cutoff at 510 eV and a search for lower electronic and magnetic states, and are extrapolated from a smearing of 0.1 eV to none. PBEsol, RPBE and optB86b-vdW gave single points on the coarse mesh, with spin only where r²SCAN has moments and with those structures stretched to each one's own lattice, and take r²SCAN's correction for the mesh.", "definitions": "A solution energy is that of putting one guest atom in the crystal, and is positive where that costs energy. The guest comes from hexagonal close-packed Co, whose atoms' moments, in μB, are 1.8 in r²SCAN, 1.6 in PBEsol, 1.6 in RPBE and 1.6 in optB86b-vdW. A removed host atom goes to a reservoir at either of two limits. Each is where the host meets that pure element (hexagonal close-packed Ru; diamond-cubic Si) or, if that comes first, where the other element's vacancies cost nothing. Each method has its own limits, which are named as in r²SCAN. These are outer bounds, which ignore antisites, the host's other compounds and any that the guest would form. A relaxation volume is by how much the defect would swell a free crystal, from the cell's pressure. The strain energy is roughly what that swelling would take off the solution energy, and hasn't been taken off. A route's highest saddle includes the making of any vacancy, and so is its activation energy in equilibrium, along its easiest direction. Routes and sites that aren't listed aren't compared, and may be lower.", "known_errors": "These solution energies haven't been checked against measurements. Interstitials' barriers in compounds haven't been checked against measurements. In compounds, activation energies were on average 51% off the measured ones, and 9 of 10 were too high. That misses our mark for the values. In tests, a final mesh 1.6 times as dense moved 9 solution energies by 0.03 eV on average (0.9% of their size, and 0.06 eV at most). Cells of twice the size moved 15 solution energies by 0.05 eV on average (1.4% of their size, and 0.19 eV at most). VASP in our DFT code's place moved 9 solution energies by 0.01 eV on average (0.3% of their size, and 0.03 eV at most).", "doubts": ["Some of these results are doubtful; see the notes after them."], "host": {"name": "CsCl-type RuSi", "structure": "CsCl type", "space_group": "Pm-3m (221)", "r²SCAN lattice constants, Å": [2.914, 2.914, 2.914], "r²SCAN bulk modulus, GPa": 279, "supercell": "108 sites, at least 12.36 Å from their images", "formation energy, eV per atom": {"r²SCAN": -0.65, "PBEsol": -0.71, "RPBE": -0.6, "optB86b-vdW": -0.59}, "r²SCAN mean Bader charges, e": {"Ru": -0.78, "Si": 0.78}, "r²SCAN chemical potentials, in eV from the pure elements'": {"Si-rich": {"Ru": -1.3, "Si": 0.0}}}, "sites": {"on the Ru site": {"solution energy, eV": {"against pure Ru": {"r²SCAN": 1.13, "PBEsol": 0.81, "RPBE": 0.89, "optB86b-vdW": 0.84}, "Ru-rich (where Si vacancies cost nothing)": {"PBEsol": 0.31, "RPBE": 0.16, "optB86b-vdW": 0.26}, "Si-rich": {"r²SCAN": -0.17, "PBEsol": -0.61, "RPBE": -0.31, "optB86b-vdW": -0.34}}, "in r²SCAN": {"guest's nearest atoms' distances, Å": {"Si": [2.48, 2.48, 2.48, 2.48, 2.48, 2.48, 2.48, 2.48], "Ru": [2.9, 2.9, 2.9, 2.9, 2.9, 2.9]}, "guest's Bader charge, e": -0.19, "guest's Bader volume, Å³": 10.9, "guest's moment, μB": 1.16, "relaxation volume, Å³": -2.6, "guest's moment in the other methods, μB": {"PBEsol": 0.0, "RPBE": 0.0, "optB86b-vdW": 0.0}, "those distances in the perfect crystal, Å": {"Si": [2.52, 2.52, 2.52, 2.52, 2.52, 2.52, 2.52, 2.52], "Ru": [2.91, 2.91, 2.91, 2.91, 2.91, 2.91]}, "guest's distance from the site, Å": 0.0, "largest move of a host atom, Å": 0.04, "strain energy of the fixed cell, eV": 0.0, "atoms around the guest (x y z from it, Å)": "Si 1.43 1.43 1.43; Si 1.43 1.43 -1.43; Si 1.43 -1.43 1.43; Si -1.43 1.43 -1.43; Si -1.43 1.43 1.43; Si 1.43 -1.43 -1.43; Si -1.43 -1.43 -1.43; Si -1.43 -1.43 1.43; Ru 2.90 0.00 0.00; Ru 0.00 2.90 0.00; Ru -2.90 0.00 0.00; Ru 0.00 -2.90 0.00; Ru 0.00 0.00 2.90; Ru 0.00 0.00 -2.90"}}, "on the Si site": {"solution energy, eV": {"against pure Si": {"r²SCAN": 0.85, "PBEsol": 1.47, "RPBE": 1.16, "optB86b-vdW": 1.2}, "Ru-rich (where Si vacancies cost nothing)": {"PBEsol": 0.55, "RPBE": 0.69, "optB86b-vdW": 0.6}, "Si-rich": {"r²SCAN": 0.85, "PBEsol": 1.47, "RPBE": 1.16, "optB86b-vdW": 1.2}}, "in r²SCAN": {"guest's nearest atoms' distances, Å": {"Ru": [2.57, 2.57, 2.57, 2.57, 2.57, 2.57, 2.57, 2.57], "Si": [2.86, 2.86, 2.86, 2.86, 2.88, 2.88]}, "guest's Bader charge, e": 0.38, "guest's Bader volume, Å³": 9.7, "guest's moment, μB": 1.95, "relaxation volume, Å³": -1.0, "those distances in the perfect crystal, Å": {"Ru": [2.52, 2.52, 2.52, 2.52, 2.52, 2.52, 2.52, 2.52], "Si": [2.91, 2.91, 2.91, 2.91, 2.91, 2.91]}, "guest's distance from the site, Å": 0.0, "largest move of a host atom, Å": 0.05, "strain energy of the fixed cell, eV": 0.0, "atoms around the guest (x y z from it, Å)": "Ru -1.48 -1.48 -1.49; Ru -1.48 1.49 1.49; Ru -1.48 -1.49 1.49; Ru -1.48 1.49 -1.49; Ru 1.48 -1.49 -1.49; Ru 1.49 1.49 1.49; Ru 1.48 -1.49 1.49; Ru 1.49 1.49 -1.49; Si -2.86 0.00 0.00; Si 2.86 0.00 0.00; Si 0.00 0.00 2.86; Si 0.00 0.00 -2.86; Si 0.00 -2.88 0.00; Si 0.00 2.88 0.00"}}, "added, as an interstitial": {"solution energy, eV": {"r²SCAN": 5.82, "PBEsol": 5.49, "RPBE": 5.21, "optB86b-vdW": 5.2}, "agreement": "r²SCAN, PBEsol, RPBE and optB86b-vdW put it from 5.20 to 5.82 eV, a spread of 11% of r²SCAN's value.", "in r²SCAN": {"form": "The guest lies off the sites, 1.33 Å from the nearest. Empty or shared site: Ru (1.3 Å from the guest). An atom of Ru lies off the sites, 2.08 Å from the guest.", "guest's nearest atoms' distances, Å": {"Si": [2.03, 2.03], "Ru": [2.08, 2.38, 2.38]}, "guest's Bader charge, e": -0.95, "guest's Bader volume, Å³": 11.4, "guest's moment, μB": 0.0, "relaxation volume, Å³": 20.0, "atoms around the guest (x y z from it, Å)": "Si 0.65 -0.65 1.82; Si 0.65 -0.65 -1.82; Ru -1.47 1.47 0.00; Ru 2.16 1.01 0.00; Ru -1.01 -2.16 0.00; Ru 1.95 -1.95 0.00; Si -2.37 -0.50 1.38; Si -2.37 -0.50 -1.38; Si 0.50 2.37 1.38; Si 0.50 2.37 -1.38; Ru -0.95 0.95 2.89; Ru -0.95 0.95 -2.89", "strain energy of the fixed cell, eV": 0.26}}}, "compared": {"Ru-rich (where Si vacancies cost nothing)": {"lowest of these sites": {"r²SCAN": "Ru site", "PBEsol": "Ru site", "RPBE": "Ru site", "optB86b-vdW": "Ru site"}, "each route's highest saddle over the guest on its lowest site, eV": {"as an interstitial": {"r²SCAN": 6.05, "PBEsol": 5.49, "RPBE": 5.31, "optB86b-vdW": 5.2}, "by Ru vacancies": {"r²SCAN": 4.65, "PBEsol": 5.11, "RPBE": 4.41, "optB86b-vdW": 4.7}, "by Si vacancies": {"r²SCAN": 3.54, "PBEsol": 3.51, "RPBE": 3.28, "optB86b-vdW": 3.27}}, "lowest of these routes": {"r²SCAN": "by Si vacancies", "PBEsol": "by Si vacancies", "RPBE": "by Si vacancies", "optB86b-vdW": "by Si vacancies"}}, "Si-rich": {"lowest of these sites": {"r²SCAN": "Ru site", "PBEsol": "Ru site", "RPBE": "Ru site", "optB86b-vdW": "Ru site"}, "each route's highest saddle over the guest on its lowest site, eV": {"as an interstitial": {"r²SCAN": 6.32, "PBEsol": 6.41, "RPBE": 5.78, "optB86b-vdW": 5.8}, "by Ru vacancies": {"r²SCAN": 4.38, "PBEsol": 4.19, "RPBE": 3.94, "optB86b-vdW": 4.1}, "by Si vacancies": {"r²SCAN": 4.35, "PBEsol": 6.27, "RPBE": 4.7, "optB86b-vdW": 5.07}}, "lowest of these routes": {"r²SCAN": "by Si vacancies", "PBEsol": "by Ru vacancies", "RPBE": "by Ru vacancies", "optB86b-vdW": "by Ru vacancies"}}}, "notes_on_the_results": {"doubts": ["The final run for the guest on the Si site fell 0.19 eV into another electronic or magnetic state, and the atoms weren't relaxed again.", "In r²SCAN the guest and a vacancy on the Si sites still repel by 0.56 eV when 5.05 Å apart. If that comes from the cell's size, that site's solution, binding and activation energies are off by up to as much.", "The route by Ru vacancies has doubts, which its own record lists.", "The route by Si vacancies has doubts, which its own record lists."]}, "run_times": ["r²SCAN relaxation of the perfect supercell, in our DFT code (108 atoms): 90 s on 16 vCPUs (Intel Xeon).", "r²SCAN single points at the full cutoff, on the fine mesh with a search for lower electronic states, and on the coarse mesh, in our DFT code, 5 runs (108 to 109 atoms): 32 to 89 s each on one H100.", "single points in PBEsol, RPBE, optB86b-vdW, in our DFT code, 4 runs (108 to 109 atoms): 10 to 26 s each on one H100.", "relaxations of a reference crystal or molecule in each functional, in our DFT code, 8 runs (2 to 8 atoms): 6 to 29 s each on 8 vCPUs (AMD EPYC).", "a search for single sites' forms with the learned potential PET-OMat-S 1.0, which only proposes structures, 2 runs (108 atoms): 44 to 46 s each on 4 vCPUs (Intel Xeon).", "r²SCAN relaxations of one site, in our DFT code, 2 runs (108 atoms): 212 to 333 s each on 8 vCPUs (AMD EPYC 9755).", "a search for forms and paths with the learned potential PET-OMat-S 1.0, which only proposes structures (109 atoms): 771 s on 8 vCPUs (AMD EPYC).", "a stretch of the search for the lowest path, which is many r²SCAN relaxations and elastic bands, in our DFT code (109 atoms): 453 s on one H100."]}